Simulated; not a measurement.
{"formula": "MnFeRhAl", "space_group": "P-4m2", "property": "Bader charges", "method": {"name": "r²SCAN, with Bader's analysis of the density", "program": "our DFT code", "known_error": "In our tests on over 100 crystals, our DFT code's and VASP's mean charges of an element differed by 0.01 e in the median, and by about 0.3 e at most, in perchlorates, where our DFT code's match a calculation with all the electrons."}, "notes": ["A Bader charge is not an oxidation state: in a salt it's usually smaller, and in an alloy it also counts how the atoms share the space.", "Our own script averages the atoms' charges, and gives any maximum of the density on a bond between two like atoms of a non-metal or metalloid to those atoms.", "Electrons between the atoms, as in an electride, count as an atom's unless the density has a maximum there.", "The remaining notes are on the crystal's structure and ground state.", "r²SCAN puts the magnetic metals Cr, Fe and Co too low in energy beside many of their compounds, so one that has been made can seem unstable, most of all where that element is among its competing phases.", "r²SCAN can give a metal moments that are too large, or that the real one lacks, and can choose the wrong order."], "caution": "The crystal's structure or ground state is in some doubt; see the notes after the results.", "structure": {"cell": {"a": 4.021, "c": 6.525}, "sites": [["Mn", "1a", 0, 0, 0], ["Mn", "1c", 0.5, 0.5, 0.5], ["Fe", "2g", 0, 0.5, 0.2436], ["Rh", "2g", 0, 0.5, 0.7465], ["Al", "1b", 0.5, 0.5, 0], ["Al", "1d", 0, 0, 0.5]], "relaxed_in": "r²SCAN", "starting_structure": "a calculated one from the Open Quantum Materials Database"}, "values": {"mean_charges_e": {"Mn": 0.59, "Fe": -0.35, "Rh": -1.93, "Al": 1.69}, "mean_basin_volumes_Å3": {"Mn": 10.9, "Fe": 13.9, "Rh": 21.2, "Al": 6.7}}, "ground_state": {"method": "r²SCAN", "program": "our DFT code", "energy_above_hull_meV_per_atom": 159, "magnetic_order": "ferrimagnetic", "kind_of_order_is_decided_in_this_method": false}, "notes_on_the_results": {"notes": ["The remaining notes are on the crystal's structure and ground state.", "The crystal's structure is within 0.1 Å of space group I-4m2.", "The crystal's relaxation began in space group F-43m with 4 atoms in the primitive cell, and didn't keep that symmetry.", "The magnetic order is undecided, since the lowest states are too close to rank with confidence."]}, "run_times": {"this_property": ["Our DFT code, r²SCAN single point with Bader charges (16 atoms, 432 k-points, spin-polarised): 1.9 min on 16 vCPUs (Intel Xeon)."]}}